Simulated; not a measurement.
{"series": "Capture at the (+4/+3) level of As on an anion's site, in several hosts", "what_changes": "the host", "about": "These values are gathered from the members' own records, and the series may have further members that aren't given here. A pair of members is compared in the methods that have both. The methods disagree on it if two put it in opposite orders, each by more than any stated margin, and it's otherwise too close to tell if one is within that margin. Signs are counted likewise. A percentage is null where the mean size is within the margin. Agreement between methods doesn't show that they're right.", "quantities": [{"quantity": "the level above the valence band, in eV", "methods_and_checks": ["DFT, in supercells of 120 to 224 sites, with the screened hybrid HSE06, r²SCAN with 1/ε∞ of exact exchange (DD-r²SCAN), the middle-range hybrid HISS and plain r²SCAN. Each has its own band edges and its own curves, along the line between the two charges' minima. A small v is a vacancy. HSE06's levels passed their lab check, missing 55 measured ones, mostly in Si, Ge and GaN, by 0.13 eV on average (10% of the gap), while HISS's and r²SCAN's failed it. HSE06's differences within a host missed by 0.14 eV, nearly their own mean size, its only three in oxides were about 0.4 eV too shallow, and no gate oxide or silicon nitride was checked."], "members": [{"member": "As_O in wurtzite ZnO", "note": "+4 is never the stable charge. Its own record has further notes. In As_O(+4), As has left its site. In As_O(+3), As has left its site. It's outside the gap in r²SCAN. The search for starts, in HSE06 or r²SCAN, met a state well under its own lowest As_O(+4), at this charge or another, in which the host had rearranged further or another defect had formed. That state wasn't taken as a start. The search for starts, in HSE06 or r²SCAN, met a state well under its own lowest As_O(+3), at this charge or another, in which the host had rearranged further or another defect had formed. That state wasn't taken as a start.", "HSE06": 0.45, "HISS": 0.91, "r²SCAN": -0.35}, {"member": "As_O in bixbyite In₂O₃", "note": "+4 is never the stable charge. Its own record has further notes. In As_O(+4), As has left its site. In As_O(+3), As has left its site.", "HSE06": 1.43, "DD-r²SCAN": 1.93, "HISS": 1.9, "r²SCAN": 0.76}, {"member": "As_O in β-Ga₂O₃", "note": "It lies on site 2 of O's 3 kinds (4 Ga at a mean 2.01 Å in the crystal). +4 is never the stable charge. Its own record has further notes. In As_O(+4), As has left its site. In As_O(+3), As has left its site.", "HSE06": 1.82, "DD-r²SCAN": 2.5, "HISS": 2.33, "r²SCAN": 1.01}, {"member": "As_O in monoclinic ZrO₂", "note": "It lies on site 1 of O's 2 kinds (4 Zr at a mean 2.21 Å in the crystal). +4 is never the stable charge. Its own record has further notes. In As_O(+4), As has left its site. In As_O(+3), As has left its site.", "HSE06": 1.66, "DD-r²SCAN": 2.02, "HISS": 2.14, "r²SCAN": 0.96}, {"member": "As_O in monoclinic HfO₂", "note": "It lies on site 1 of O's 2 kinds (4 Hf at a mean 2.20 Å in the crystal). +4 is never the stable charge. Its own record has further notes. In As_O(+4), As has left its site. In As_O(+3), As has left its site.", "HSE06": 1.48, "DD-r²SCAN": 1.92, "HISS": 1.96, "r²SCAN": 0.82}, {"member": "As_O in α-Al₂O₃", "note": "Its own record has further notes. In As_O(+4), As has left its site. In As_O(+3), As has left its site.", "HSE06": 3.0, "DD-r²SCAN": 4.12, "HISS": 3.64, "r²SCAN": 2.25}]}, {"quantity": "the mean of the two charges' relaxation energies, in eV", "methods_and_checks": ["DFT, in supercells of 120 to 224 sites, with the screened hybrid HSE06, r²SCAN with 1/ε∞ of exact exchange (DD-r²SCAN), the middle-range hybrid HISS and plain r²SCAN. Each has its own band edges and its own curves, along the line between the two charges' minima. A small v is a vacancy. These missed their lab check: 20 in HSE06, mostly in GaN, were too large by 0.17 eV on average (53% of their mean), as an offset and not a factor, though changes within a host were good to 28%."], "members": [{"member": "As_O in wurtzite ZnO", "note": "+4 is never the stable charge. Its own record has further notes. In As_O(+4), As has left its site. In As_O(+3), As has left its site. r²SCAN's rests on an extended curve.", "DD-r²SCAN": 0.98, "HISS": 1.02, "r²SCAN": 0.79}, {"member": "As_O in bixbyite In₂O₃", "note": "+4 is never the stable charge. Its own record has further notes. In As_O(+4), As has left its site. In As_O(+3), As has left its site.", "HSE06": 0.95, "DD-r²SCAN": 1.02, "HISS": 1.08}, {"member": "As_O in β-Ga₂O₃", "note": "It lies on site 2 of O's 3 kinds (4 Ga at a mean 2.01 Å in the crystal). +4 is never the stable charge. Its own record has further notes. In As_O(+4), As has left its site. In As_O(+3), As has left its site.", "HSE06": 1.56, "DD-r²SCAN": 1.64, "HISS": 1.69, "r²SCAN": 1.42}, {"member": "As_O in monoclinic ZrO₂", "note": "It lies on site 1 of O's 2 kinds (4 Zr at a mean 2.21 Å in the crystal). +4 is never the stable charge. Its own record has further notes. In As_O(+4), As has left its site. In As_O(+3), As has left its site.", "HSE06": 0.86, "DD-r²SCAN": 0.89, "HISS": 0.94, "r²SCAN": 0.79}, {"member": "As_O in monoclinic HfO₂", "note": "It lies on site 1 of O's 2 kinds (4 Hf at a mean 2.20 Å in the crystal). +4 is never the stable charge. Its own record has further notes. In As_O(+4), As has left its site. In As_O(+3), As has left its site.", "HSE06": 0.91, "DD-r²SCAN": 0.94, "HISS": 0.98, "r²SCAN": 0.84}, {"member": "As_O in α-Al₂O₃", "note": "Its own record has further notes. In As_O(+4), As has left its site. In As_O(+3), As has left its site.", "HSE06": 1.59, "DD-r²SCAN": 1.71, "HISS": 1.73, "r²SCAN": 1.56}]}, {"quantity": "the classical barrier to capturing an electron, in eV, where the level is in the gap and the curves give one under 2.5", "methods_and_checks": ["DFT, in supercells of 120 to 224 sites, with the screened hybrid HSE06, r²SCAN with 1/ε∞ of exact exchange (DD-r²SCAN), the middle-range hybrid HISS and plain r²SCAN. Each has its own band edges and its own curves, along the line between the two charges' minima. A small v is a vacancy. These missed their lab check: half of 16 in HSE06 were 0.12 to 2.3 eV where the measured activation energy is under 0.09, so a high one doesn't show that the real capture is slow."], "members": [{"member": "As_O in wurtzite ZnO", "note": "+4 is never the stable charge. Its own record has further notes. In As_O(+4), As has left its site. In As_O(+3), As has left its site. HSE06's, DD-r²SCAN's and HISS's rest on an extended curve."}, {"member": "As_O in bixbyite In₂O₃", "note": "+4 is never the stable charge. Its own record has further notes. In As_O(+4), As has left its site. In As_O(+3), As has left its site. HSE06's, DD-r²SCAN's, HISS's and r²SCAN's rest on an extended curve.", "HSE06": 0.02, "DD-r²SCAN": 0.09, "HISS": 0.06, "r²SCAN": 0.01}, {"member": "As_O in β-Ga₂O₃", "note": "It lies on site 2 of O's 3 kinds (4 Ga at a mean 2.01 Å in the crystal). +4 is never the stable charge. Its own record has further notes. In As_O(+4), As has left its site. In As_O(+3), As has left its site."}, {"member": "As_O in monoclinic ZrO₂", "note": "It lies on site 1 of O's 2 kinds (4 Zr at a mean 2.21 Å in the crystal). +4 is never the stable charge. Its own record has further notes. In As_O(+4), As has left its site. In As_O(+3), As has left its site."}, {"member": "As_O in monoclinic HfO₂", "note": "It lies on site 1 of O's 2 kinds (4 Hf at a mean 2.20 Å in the crystal). +4 is never the stable charge. Its own record has further notes. In As_O(+4), As has left its site. In As_O(+3), As has left its site. HSE06's is over 2.5."}, {"member": "As_O in α-Al₂O₃", "note": "Its own record has further notes. In As_O(+4), As has left its site. In As_O(+3), As has left its site. HSE06's is over 2.5."}]}, {"quantity": "the classical barrier to capturing a hole, in eV, where the level is in the gap and the curves give one under 2.5", "methods_and_checks": ["DFT, in supercells of 120 to 224 sites, with the screened hybrid HSE06, r²SCAN with 1/ε∞ of exact exchange (DD-r²SCAN), the middle-range hybrid HISS and plain r²SCAN. Each has its own band edges and its own curves, along the line between the two charges' minima. A small v is a vacancy. These missed their lab check: half of 16 in HSE06 were 0.12 to 2.3 eV where the measured activation energy is under 0.09, so a high one doesn't show that the real capture is slow."], "members": [{"member": "As_O in wurtzite ZnO", "note": "+4 is never the stable charge. Its own record has further notes. In As_O(+4), As has left its site. In As_O(+3), As has left its site.", "HSE06": 0.06, "DD-r²SCAN": 0.0, "HISS": 0.0}, {"member": "As_O in bixbyite In₂O₃", "note": "+4 is never the stable charge. Its own record has further notes. In As_O(+4), As has left its site. In As_O(+3), As has left its site.", "HSE06": 0.08, "r²SCAN": 0.0}, {"member": "As_O in β-Ga₂O₃", "note": "It lies on site 2 of O's 3 kinds (4 Ga at a mean 2.01 Å in the crystal). +4 is never the stable charge. Its own record has further notes. In As_O(+4), As has left its site. In As_O(+3), As has left its site.", "HSE06": 0.01, "r²SCAN": 0.07}, {"member": "As_O in monoclinic ZrO₂", "note": "It lies on site 1 of O's 2 kinds (4 Zr at a mean 2.21 Å in the crystal). +4 is never the stable charge. Its own record has further notes. In As_O(+4), As has left its site. In As_O(+3), As has left its site.", "r²SCAN": 0.01}, {"member": "As_O in monoclinic HfO₂", "note": "It lies on site 1 of O's 2 kinds (4 Hf at a mean 2.20 Å in the crystal). +4 is never the stable charge. Its own record has further notes. In As_O(+4), As has left its site. In As_O(+3), As has left its site.", "r²SCAN": 0.0}, {"member": "As_O in α-Al₂O₃", "note": "Its own record has further notes. In As_O(+4), As has left its site. In As_O(+3), As has left its site."}]}]}